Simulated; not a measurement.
{"material": "amorphous Al₀.₈Nb₀.₂O₁.₇ on Si", "family": "amorphous insulators on silicon, germanium and other cubic channels", "design": {"channel": "Si", "host": "Al", "guest": "Nb", "share": 0.2, "nitrogen": 0}, "what": "one periodic stack of amorphous Al₀.₈Nb₀.₂O₁.₇ and Si(001), with two interfaces", "formula": "Al40Nb10O101Si88", "method": "A stack is periodic, with two abrupt interfaces on Si(001), and has no native oxide, interlayer, hydrogen or fixed charge. The insulator has just enough extra anions to take the electrons of the faces' cut bonds. The insulator was melted and quenched between the faces by the learned potential PET-MAD, with every mass set to 25 u, under restraints that keep the channel whole, its back bonds free of anions, the anions apart and the film unpolarised. Then r²SCAN relaxed it for up to about eight steps at one k-point, with the channel's inner planes held, and lined up the two sides by the potentials at their atoms. The insulator's edges are medians over 6 cells of the glass alone, which PET-MAD quenched and r²SCAN relaxed. They are from PBE0 with 1/ε∞ of exact exchange, in one snapshot of PET-MAD's zero-point and 300 K vibrations. The channel's edges are HSE06's at r²SCAN's lattice, with the valence edge raised as spin–orbit coupling raises r²SCAN's. The code is our DFT code, but for the channel's lattice and spin–orbit shift and the glass's ε∞, which are VASP's.", "check_against_measurements": {"summary": "This method failed its check, against internal photoemission from one group on 12 channels and photoemission from seven groups on silicon. Between channels, a change in the insulator's conduction edge over the channel's valence edge was 0.68 eV off (root mean square), where 0.5 was allowed and predicting no change gives 0.70. A change of insulator was 0.69 eV off for electrons, against 0.64, and 0.87 for holes, against 0.92. Without silica, both were about twice as far off as predicting no change. Against internal photoemission, the conduction edges of insulators other than silica lay 0.5 eV too low on silicon, on average, and 0.5 eV too high on germanium. Barriers for holes were 0.7 eV too high on average, and Al₂O₃'s and HfO₂'s on silicon 0.9 to 2.3 eV too high. Nine of the alloy channels weren't compared, SiGe among them. The channel's gap, which the barrier for electrons subtracts, is unchecked, as are the density, the permittivity and the bonds.", "properties": {}}, "caveats": ["The potential feels no long-range field, and it sets where the ions near the interface end up, and so the interface's dipole. Melting eight pairs again in r²SCAN moved their mean barriers by up to 0.7 eV, and the standard errors leave that out.", "A stack has a gap if r²SCAN gives it over 0.3 eV at its one k-point. The others are averaged in, and the mean is unsound if they are the majority.", "By our own rule, a cell is partly crystallised if its cations' strongest Bragg peak is over half a perfect crystal's. Glassy ones have 0.15 to 0.4 of it, and some lie between.", "The hybrid's gaps of these glasses can miss those of real films by about 2 eV either way. Silica's is 9.9 eV against a measured 8.9 (Afanas'ev and Stesmans, 2000)."], "why_null": "On silicon, melts by this potential put the conduction edges of Al₂O₃, AlN and ZrO₂ 0.9 to 1.7 eV below those from internal photoemission, so such melts' barriers are left null where the cations are mostly Al or mostly Zr.", "against_photoemission": "This very pair wasn't compared. In the check's Al₂O₃ on Si, the insulator's conduction edge over the channel's valence edge is 1.37 eV below the median of 4 series of measurements (whose values span 0.6 eV), and the barrier for holes is 1.87 eV above the median of 6 series of measurements (whose values span 1.0 eV). This design may miss by another amount.", "this_stack": {"electron_barrier_ev": null, "hole_barrier_ev": null, "r2scan_gap_at_one_k_point_ev": 0.041}, "mean_of_all_stacks": {"electron_barrier_ev": null, "hole_barrier_ev": null, "percent_with_a_gap": 10.0}, "partly_crystallised": false, "strongest_bragg_peak_of_the_cations": 0.171, "mean_atom_of_the_channel_faces": {"bonds_to_insulator_anions": 2.0, "bonds_to_insulator_cations": 0.0, "bonds_along_the_face": 0.0, "share_with_under_four_bonds": 0.0}, "largest_force_left_ev_angstrom": 0.065, "quench_ps": 14.4, "structure_from_learned_potential": {"lattice_angstrom": [[10.88, 0.0, 0.0], [0.0, 10.88, 0.0], [0.0, 0.0, 33.088]], "sites_fractional": [["Si", 0.973, 0.9743, 0.4151], ["Si", 0.2629, 0.2733, 0.4058], ["Si", 0.0229, 0.512, 0.4103], ["Si", 0.2207, 0.7288, 0.4144], ["Si", 0.515, 0.0288, 0.4074], ["Si", 0.7318, 0.2231, 0.4122], ["Si", 0.467, 0.4791, 0.4148], ["Si", 0.7607, 0.7747, 0.4097], ["Si", 0.1251, 0.3808, 0.3657], ["Si", 0.3732, 0.1314, 0.3668], ["Si", 0.1193, 0.8738, 0.3727], ["Si", 0.3711, 0.6284, 0.3732], ["Si", 0.6238, 0.3773, 0.3747], ["Si", 0.8751, 0.1203, 0.3711], ["Si", 0.6213, 0.8798, 0.3688], ["Si", 0.8727, 0.6244, 0.3726], ["Si", 0.9981, 0.2478, 0.3292], ["Si", 0.2464, 0.9975, 0.33], ["Si", 0.998, 0.7484, 0.3298], ["Si", 0.2541, 0.505, 0.3279], ["Si", 0.5042, 0.2553, 0.3287], ["Si", 0.7506, 0.0011, 0.3282], ["Si", 0.4976, 0.7486, 0.3302], ["Si", 0.7479, 0.4999, 0.3311], ["Si", 0.125, 0.125, 0.2877], ["Si", 0.375, 0.375, 0.2877], ["Si", 0.125, 0.625, 0.2877], ["Si", 0.375, 0.875, 0.2877], ["Si", 0.625, 0.125, 0.2877], ["Si", 0.875, 0.375, 0.2877], ["Si", 0.625, 0.625, 0.2877], ["Si", 0.875, 0.875, 0.2877], ["Si", 0.0, 0.0, 0.2466], ["Si", 0.25, 0.25, 0.2466], ["Si", 0.0, 0.5, 0.2466], ["Si", 0.25, 0.75, 0.2466], ["Si", 0.5, 0.0, 0.2466], ["Si", 0.75, 0.25, 0.2466], ["Si", 0.5, 0.5, 0.2466], ["Si", 0.75, 0.75, 0.2466], ["Si", 0.125, 0.375, 0.2055], ["Si", 0.375, 0.125, 0.2055], ["Si", 0.125, 0.875, 0.2055], ["Si", 0.375, 0.625, 0.2055], ["Si", 0.625, 0.375, 0.2055], ["Si", 0.875, 0.125, 0.2055], ["Si", 0.625, 0.875, 0.2055], ["Si", 0.875, 0.625, 0.2055], ["Si", 0.0, 0.25, 0.1644], ["Si", 0.25, 0.0, 0.1644], ["Si", 0.0, 0.75, 0.1644], ["Si", 0.25, 0.5, 0.1644], ["Si", 0.5, 0.25, 0.1644], ["Si", 0.75, 0.0, 0.1644], ["Si", 0.5, 0.75, 0.1644], ["Si", 0.75, 0.5, 0.1644], ["Si", 0.125, 0.125, 0.1233], ["Si", 0.375, 0.375, 0.1233], ["Si", 0.125, 0.625, 0.1233], ["Si", 0.375, 0.875, 0.1233], ["Si", 0.625, 0.125, 0.1233], ["Si", 0.875, 0.375, 0.1233], ["Si", 0.625, 0.625, 0.1233], ["Si", 0.875, 0.875, 0.1233], ["Si", 0.0054, 0.997, 0.0817], ["Si", 0.2484, 0.2537, 0.0806], ["Si", 0.0012, 0.5024, 0.0787], ["Si", 0.2511, 0.7492, 0.082], ["Si", 0.4988, 0.0028, 0.0869], ["Si", 0.7475, 0.2535, 0.0818], ["Si", 0.5034, 0.4962, 0.0801], ["Si", 0.7598, 0.7418, 0.0813], ["Si", 0.1276, 0.3765, 0.036], ["Si", 0.3879, 0.1299, 0.0448], ["Si", 0.1313, 0.8748, 0.0391], ["Si", 0.3811, 0.6281, 0.041], ["Si", 0.6272, 0.3735, 0.0357], ["Si", 0.8816, 0.1294, 0.0442], ["Si", 0.6241, 0.8755, 0.0507], ["Si", 0.886, 0.632, 0.0327], ["Si", 0.9718, 0.2681, 0.998], ["Si", 0.2866, 0.9873, 0.0061], ["Si", 0.0475, 0.7395, 0.9885], ["Si", 0.2465, 0.5225, 0.9978], ["Si", 0.5322, 0.2064, 0.9966], ["Si", 0.7395, 0.0061, 0.0119], ["Si", 0.4907, 0.7831, 0.0053], ["Si", 0.7706, 0.4834, 0.9946], ["O", 0.0178, 0.0629, 0.7799], ["O", 0.146, 0.0953, 0.6447], ["Al", 0.2885, 0.3403, 0.7664], ["Al", 0.1808, 0.5776, 0.5584], ["Al", 0.8372, 0.4576, 0.6471], ["O", 0.9207, 0.2359, 0.59], ["O", 0.183, 0.154, 0.8176], ["Al", 0.0364, 0.8229, 0.5736], ["O", 0.9992, 0.4891, 0.651], ["Al", 0.26, 0.2069, 0.6293], ["Nb", 0.0114, 0.2141, 0.8236], ["O", 0.048, 0.5622, 0.824], ["O", 0.7876, 0.3129, 0.6579], ["O", 0.4946, 0.5274, 0.4633], ["Al", 0.3641, 0.6687, 0.884], ["O", 0.0407, 0.8023, 0.9436], ["O", 0.657, 0.6671, 0.8205], ["O", 0.3859, 0.7276, 0.8313], ["O", 0.2578, 0.556, 0.706], ["Al", 0.4194, 0.5237, 0.718], ["O", 0.5107, 0.0623, 0.717], ["Al", 0.4032, 0.1959, 0.7156], ["Al", 0.1065, 0.1428, 0.479], ["Nb", 0.6389, 0.6895, 0.6721], ["O", 0.2489, 0.0662, 0.9674], ["O", 0.1278, 0.8185, 0.8494], ["Al", 0.1835, 0.0577, 0.7669], ["O", 0.8703, 0.3725, 0.9849], ["Nb", 0.397, 0.0101, 0.5039], ["O", 0.3451, 0.3387, 0.5185], ["O", 0.4094, 0.3599, 0.7283], ["O", 0.6109, 0.4068, 0.8059], ["O", 0.0057, 0.5949, 0.7345], ["O", 0.808, 0.4756, 0.8555], ["O", 0.4512, 0.1654, 0.8076], ["O", 0.3737, 0.1996, 0.5885], ["O", 0.677, 0.7169, 0.6202], ["O", 0.1027, 0.3499, 0.8489], ["O", 0.3662, 0.0913, 0.8838], ["O", 0.4514, 0.3471, 0.8857], ["O", 0.2453, 0.1016, 0.5123], ["Al", 0.1435, 0.8487, 0.9047], ["O", 0.7188, 0.671, 0.5337], ["Al", 0.4262, 0.469, 0.5119], ["O", 0.6171, 0.9965, 0.9052], ["O", 0.272, 0.5283, 0.8751], ["O", 0.8461, 0.3802, 0.532], ["Al", 0.2427, 0.1211, 0.9198], ["O", 0.9061, 0.7071, 0.8561], ["O", 0.536, 0.8483, 0.7744], ["Al", 0.1536, 0.6658, 0.7311], ["O", 0.7295, 0.7566, 0.7238], ["O", 0.1697, 0.9774, 0.7211], ["Nb", 0.1819, 0.9138, 0.6688], ["O", 0.7103, 0.5365, 0.9538], ["O", 0.7826, 0.5751, 0.6826], ["Nb", 0.1661, 0.5112, 0.6537], ["Nb", 0.014, 0.0785, 0.6025], ["Al", 0.9746, 0.0883, 0.917], ["O", 0.6454, 0.1073, 0.9916], ["O", 0.844, 0.0056, 0.9034], ["O", 0.3188, 0.5902, 0.5254], ["O", 0.2892, 0.9634, 0.7994], ["O", 0.322, 0.4712, 0.9595], ["Al", 0.7534, 0.7597, 0.8529], ["O", 0.1698, 0.7313, 0.7792], ["O", 0.5124, 0.0861, 0.5345], ["O", 0.0108, 0.9789, 0.5568], ["Al", 0.7298, 0.9048, 0.9297], ["O", 0.1209, 0.6199, 0.4231], ["O", 0.1973, 0.2028, 0.4416], ["Al", 0.5105, 0.6985, 0.7976], ["O", 0.2708, 0.1875, 0.7473], ["O", 0.6629, 0.2551, 0.5838], ["Al", 0.7848, 0.2037, 0.6204], ["Al", 0.9385, 0.5482, 0.8707], ["O", 0.583, 0.4661, 0.5315], ["Al", 0.9968, 0.481, 0.7765], ["Al", 0.0281, 0.7289, 0.8188], ["Al", 0.7328, 0.0588, 0.8659], ["O", 0.7156, 0.7614, 0.9041], ["O", 0.8284, 0.5352, 0.7728], ["O", 0.1179, 0.0183, 0.9034], ["Al", 0.325, 0.4121, 0.9115], ["O", 0.0125, 0.4812, 0.9107], ["O", 0.9309, 0.8159, 0.7849], ["Al", 0.7265, 0.5151, 0.8139], ["O", 0.7954, 0.9206, 0.9764], ["Al", 0.8425, 0.6318, 0.7302], ["Al", 0.8883, 0.355, 0.4802], ["Al", 0.2737, 0.7415, 0.5096], ["Al", 0.6197, 0.648, 0.9307], ["O", 0.4489, 0.9887, 0.4508], ["Al", 0.5321, 0.1547, 0.5841], ["O", 0.345, 0.9159, 0.6547], ["O", 0.2639, 0.7743, 0.4588], ["O", 0.3858, 0.8828, 0.9919], ["O", 0.7704, 0.5009, 0.5989], ["O", 0.0882, 0.455, 0.5554], ["Nb", 0.664, 0.5945, 0.4875], ["O", 0.2156, 0.2833, 0.9147], ["O", 0.3734, 0.8592, 0.5261], ["O", 0.573, 0.0611, 0.6239], ["O", 0.991, 0.434, 0.4493], ["O", 0.9573, 0.3225, 0.7852], ["O", 0.678, 0.7226, 0.4479], ["O", 0.7475, 0.9153, 0.8333], ["O", 0.1657, 0.4428, 0.7739], ["Nb", 0.8678, 0.9734, 0.7899], ["O", 0.3464, 0.3818, 0.8141], ["O", 0.5747, 0.7557, 0.9666], ["O", 0.5651, 0.8586, 0.6811], ["Al", 0.9992, 0.3246, 0.5526], ["O", 0.0083, 0.2019, 0.9544], ["O", 0.4807, 0.2047, 0.9502], ["Nb", 0.5091, 0.3072, 0.8351], ["O", 0.7717, 0.4922, 0.4683], ["O", 0.8467, 0.1154, 0.8272], ["O", 0.8647, 0.8726, 0.4258], ["O", 0.2296, 0.3576, 0.6483], ["O", 0.7939, 0.2538, 0.4544], ["O", 0.2216, 0.596, 0.6102], ["O", 0.8646, 0.0602, 0.6296], ["O", 0.1442, 0.7518, 0.6866], ["O", 0.0158, 0.2499, 0.5042], ["Al", 0.3288, 0.0903, 0.8314], ["O", 0.3637, 0.3734, 0.4236], ["Nb", 0.6126, 0.9197, 0.7328], ["Al", 0.7828, 0.6596, 0.5823], ["O", 0.2887, 0.7885, 0.907], ["Al", 0.7096, 0.3972, 0.5601], ["O", 0.6212, 0.1858, 0.8658], ["O", 0.1444, 0.6253, 0.9845], ["O", 0.923, 0.7224, 0.5839], ["O", 0.7612, 0.0026, 0.7471], ["O", 0.9688, 0.2124, 0.8819], ["Al", 0.5198, 0.1262, 0.9061], ["Al", 0.2571, 0.8136, 0.8153], ["O", 0.1435, 0.2184, 0.5793], ["O", 0.08, 0.8911, 0.6213], ["O", 0.5014, 0.6087, 0.8993], ["O", 0.4661, 0.6038, 0.7593], ["Al", 0.0611, 0.3337, 0.9037], ["O", 0.0298, 0.0209, 0.4571], ["O", 0.1457, 0.7365, 0.5435], ["Al", 0.4711, 0.0183, 0.6607], ["Al", 0.2026, 0.4653, 0.83], ["Al", 0.2729, 0.2328, 0.5472], ["O", 0.5111, 0.5789, 0.6772], ["O", 0.621, 0.1244, 0.4219], ["O", 0.3763, 0.1601, 0.6658]]}, "structure_after_r2scan": {"lattice_angstrom": [[10.88, 0.0, 0.0], [0.0, 10.88, 0.0], [0.0, 0.0, 33.088]], "sites_fractional": [["Si", 0.9742, 0.972, 0.4144], ["Si", 0.2646, 0.2703, 0.4054], ["Si", 0.0245, 0.511, 0.4106], ["Si", 0.2222, 0.726, 0.4143], ["Si", 0.5174, 0.0268, 0.4072], ["Si", 0.7331, 0.2187, 0.412], ["Si", 0.4668, 0.4755, 0.4137], ["Si", 0.7645, 0.7724, 0.4088], ["Si", 0.1252, 0.3786, 0.366], ["Si", 0.3747, 0.1285, 0.3669], ["Si", 0.1219, 0.8727, 0.3729], ["Si", 0.3722, 0.6272, 0.373], ["Si", 0.6264, 0.3753, 0.375], ["Si", 0.876, 0.1181, 0.3707], ["Si", 0.6228, 0.8775, 0.369], ["Si", 0.875, 0.6219, 0.3723], ["Si", 0.9979, 0.2472, 0.3291], ["Si", 0.2468, 0.9969, 0.3298], ["Si", 0.9992, 0.7483, 0.3299], ["Si", 0.2532, 0.5037, 0.328], ["Si", 0.5045, 0.2547, 0.329], ["Si", 0.7504, 0.0002, 0.3281], ["Si", 0.4979, 0.7485, 0.3299], ["Si", 0.7483, 0.4992, 0.3309], ["Si", 0.125, 0.125, 0.2877], ["Si", 0.375, 0.375, 0.2877], ["Si", 0.125, 0.625, 0.2877], ["Si", 0.375, 0.875, 0.2877], ["Si", 0.625, 0.125, 0.2877], ["Si", 0.875, 0.375, 0.2877], ["Si", 0.625, 0.625, 0.2877], ["Si", 0.875, 0.875, 0.2877], ["Si", 0.0, 0.0, 0.2466], ["Si", 0.25, 0.25, 0.2466], ["Si", 0.0, 0.5, 0.2466], ["Si", 0.25, 0.75, 0.2466], ["Si", 0.5, 0.0, 0.2466], ["Si", 0.75, 0.25, 0.2466], ["Si", 0.5, 0.5, 0.2466], ["Si", 0.75, 0.75, 0.2466], ["Si", 0.125, 0.375, 0.2055], ["Si", 0.375, 0.125, 0.2055], ["Si", 0.125, 0.875, 0.2055], ["Si", 0.375, 0.625, 0.2055], ["Si", 0.625, 0.375, 0.2055], ["Si", 0.875, 0.125, 0.2055], ["Si", 0.625, 0.875, 0.2055], ["Si", 0.875, 0.625, 0.2055], ["Si", 0.0, 0.25, 0.1644], ["Si", 0.25, 0.0, 0.1644], ["Si", 0.0, 0.75, 0.1644], ["Si", 0.25, 0.5, 0.1644], ["Si", 0.5, 0.25, 0.1644], ["Si", 0.75, 0.0, 0.1644], ["Si", 0.5, 0.75, 0.1644], ["Si", 0.75, 0.5, 0.1644], ["Si", 0.125, 0.125, 0.1233], ["Si", 0.375, 0.375, 0.1233], ["Si", 0.125, 0.625, 0.1233], ["Si", 0.375, 0.875, 0.1233], ["Si", 0.625, 0.125, 0.1233], ["Si", 0.875, 0.375, 0.1233], ["Si", 0.625, 0.625, 0.1233], ["Si", 0.875, 0.875, 0.1233], ["Si", 0.0048, 0.9968, 0.0818], ["Si", 0.2463, 0.254, 0.0809], ["Si", 0.9985, 0.5021, 0.0789], ["Si", 0.2518, 0.7485, 0.0814], ["Si", 0.4964, 0.0045, 0.087], ["Si", 0.746, 0.2529, 0.0819], ["Si", 0.501, 0.4975, 0.0801], ["Si", 0.7576, 0.7429, 0.0818], ["Si", 0.1218, 0.3735, 0.036], ["Si", 0.3811, 0.1278, 0.0446], ["Si", 0.1266, 0.8714, 0.0389], ["Si", 0.3804, 0.6272, 0.0388], ["Si", 0.6196, 0.3696, 0.0363], ["Si", 0.8782, 0.1265, 0.0441], ["Si", 0.6214, 0.8761, 0.0512], ["Si", 0.8789, 0.6299, 0.0331], ["Si", 0.9622, 0.2676, 0.9982], ["Si", 0.2797, 0.9848, 0.0064], ["Si", 0.037, 0.7334, 0.9905], ["Si", 0.2381, 0.5193, 0.9983], ["Si", 0.5245, 0.2036, 0.9972], ["Si", 0.7344, 0.0065, 0.0119], ["Si", 0.4895, 0.7889, 0.0048], ["Si", 0.7606, 0.4815, 0.9966], ["O", 0.9958, 0.054, 0.7799], ["O", 0.1398, 0.0857, 0.6439], ["Al", 0.2682, 0.328, 0.7664], ["Al", 0.1845, 0.571, 0.5587], ["Al", 0.8311, 0.4533, 0.6463], ["O", 0.9237, 0.2303, 0.5891], ["O", 0.1608, 0.1454, 0.8177], ["Al", 0.0319, 0.8135, 0.5725], ["O", 0.9924, 0.4884, 0.6506], ["Al", 0.2542, 0.1991, 0.6282], ["Nb", 0.9882, 0.2035, 0.8236], ["O", 0.028, 0.5514, 0.8238], ["O", 0.7881, 0.3062, 0.6563], ["O", 0.4936, 0.5235, 0.4626], ["Al", 0.3419, 0.6589, 0.8856], ["O", 0.022, 0.7935, 0.9453], ["O", 0.6349, 0.6526, 0.8214], ["O", 0.364, 0.717, 0.8328], ["O", 0.2434, 0.5436, 0.7063], ["Al", 0.4047, 0.5104, 0.7191], ["O", 0.4916, 0.0481, 0.717], ["Al", 0.3865, 0.1817, 0.7163], ["Al", 0.1084, 0.1392, 0.4781], ["Nb", 0.6241, 0.6823, 0.6719], ["O", 0.2344, 0.0611, 0.9679], ["O", 0.1047, 0.8071, 0.8502], ["Al", 0.1608, 0.0478, 0.767], ["O", 0.8607, 0.3718, 0.9854], ["Nb", 0.3981, 0.0022, 0.5034], ["O", 0.3427, 0.3347, 0.5182], ["O", 0.3912, 0.3469, 0.729], ["O", 0.59, 0.3918, 0.8057], ["O", 0.988, 0.5855, 0.7352], ["O", 0.7904, 0.4587, 0.8539], ["O", 0.428, 0.1533, 0.8078], ["O", 0.373, 0.1973, 0.5885], ["O", 0.6655, 0.7035, 0.6196], ["O", 0.0783, 0.3396, 0.8492], ["O", 0.344, 0.0825, 0.8845], ["O", 0.4326, 0.3407, 0.8856], ["O", 0.2477, 0.0951, 0.5116], ["Al", 0.1205, 0.8392, 0.9057], ["O", 0.7126, 0.6616, 0.5328], ["Al", 0.4267, 0.4627, 0.5112], ["O", 0.5923, 0.9824, 0.9064], ["O", 0.2516, 0.518, 0.8751], ["O", 0.847, 0.3737, 0.5314], ["Al", 0.2197, 0.1122, 0.9202], ["O", 0.8835, 0.693, 0.8551], ["O", 0.5121, 0.8345, 0.7756], ["Al", 0.1371, 0.6527, 0.7316], ["O", 0.7133, 0.7436, 0.7238], ["O", 0.1492, 0.9676, 0.7207], ["Nb", 0.1696, 0.9024, 0.6691], ["O", 0.6935, 0.5354, 0.9568], ["O", 0.7708, 0.566, 0.6818], ["Nb", 0.1599, 0.5051, 0.6527], ["Nb", 0.0142, 0.0709, 0.6007], ["Al", 0.9493, 0.0771, 0.9179], ["O", 0.6399, 0.1075, 0.9916], ["O", 0.8196, 0.9953, 0.904], ["O", 0.3212, 0.585, 0.5258], ["O", 0.2641, 0.9526, 0.8003], ["O", 0.3061, 0.4627, 0.9592], ["Al", 0.7326, 0.7494, 0.8523], ["O", 0.15, 0.7206, 0.7798], ["O", 0.5106, 0.08, 0.5346], ["O", 0.0136, 0.9698, 0.5554], ["Al", 0.6956, 0.8858, 0.934], ["O", 0.1217, 0.6187, 0.4238], ["O", 0.1991, 0.201, 0.4414], ["Al", 0.4879, 0.6865, 0.799], ["O", 0.2505, 0.1754, 0.747], ["O", 0.6634, 0.2466, 0.583], ["Al", 0.7871, 0.1984, 0.6187], ["Al", 0.9175, 0.535, 0.8702], ["O", 0.5818, 0.4557, 0.5305], ["Al", 0.977, 0.4698, 0.7767], ["Al", 0.0065, 0.7184, 0.8188], ["Al", 0.7095, 0.043, 0.8672], ["O", 0.6978, 0.7495, 0.9032], ["O", 0.8079, 0.524, 0.7724], ["O", 0.095, 0.0085, 0.9049], ["Al", 0.3046, 0.4019, 0.9117], ["O", 0.9904, 0.47, 0.9107], ["O", 0.9105, 0.8078, 0.7854], ["Al", 0.7054, 0.5012, 0.8135], ["O", 0.7858, 0.9199, 0.976], ["Al", 0.8255, 0.6192, 0.7299], ["Al", 0.8899, 0.3517, 0.4794], ["Al", 0.2741, 0.736, 0.5097], ["Al", 0.6037, 0.6425, 0.9316], ["O", 0.4493, 0.9824, 0.4503], ["Al", 0.5298, 0.1475, 0.5844], ["O", 0.3318, 0.9077, 0.6557], ["O", 0.2666, 0.7702, 0.459], ["O", 0.3838, 0.8862, 0.9907], ["O", 0.7666, 0.4931, 0.5975], ["O", 0.0908, 0.4481, 0.5581], ["Nb", 0.6618, 0.589, 0.4854], ["O", 0.1954, 0.2742, 0.9142], ["O", 0.3734, 0.8532, 0.527], ["O", 0.562, 0.0524, 0.6242], ["O", 0.9926, 0.4355, 0.4503], ["O", 0.9365, 0.312, 0.7851], ["O", 0.6842, 0.7179, 0.4473], ["O", 0.7241, 0.9037, 0.8331], ["O", 0.1453, 0.431, 0.7739], ["Nb", 0.8438, 0.9648, 0.7897], ["O", 0.3238, 0.3678, 0.8147], ["O", 0.576, 0.7714, 0.9642], ["O", 0.5527, 0.8505, 0.6789], ["Al", 0.999, 0.3205, 0.5518], ["O", 0.9901, 0.201, 0.9531], ["O", 0.4697, 0.1999, 0.9509], ["Nb", 0.488, 0.2936, 0.8357], ["O", 0.7688, 0.4835, 0.4677], ["O", 0.824, 0.1037, 0.8275], ["O", 0.8668, 0.87, 0.4258], ["O", 0.2197, 0.3509, 0.6463], ["O", 0.801, 0.2466, 0.4535], ["O", 0.224, 0.5918, 0.6106], ["O", 0.8619, 0.053, 0.6263], ["O", 0.1343, 0.739, 0.6869], ["O", 0.0202, 0.2475, 0.5039], ["Al", 0.3055, 0.0797, 0.8319], ["O", 0.365, 0.37, 0.4237], ["Nb", 0.5941, 0.9007, 0.7338], ["Al", 0.7741, 0.6526, 0.5816], ["O", 0.2658, 0.7796, 0.9075], ["Al", 0.708, 0.3896, 0.5585], ["O", 0.5976, 0.1707, 0.8661], ["O", 0.1367, 0.622, 0.9845], ["O", 0.9139, 0.7179, 0.5827], ["O", 0.7384, 0.9975, 0.7473], ["O", 0.9475, 0.1994, 0.8817], ["Al", 0.4983, 0.1138, 0.9074], ["Al", 0.235, 0.8026, 0.8166], ["O", 0.1453, 0.206, 0.5788], ["O", 0.0716, 0.8806, 0.6209], ["O", 0.4784, 0.6039, 0.9034], ["O", 0.4431, 0.5897, 0.7614], ["Al", 0.0373, 0.3208, 0.905], ["O", 0.0308, 0.018, 0.4567], ["O", 0.145, 0.7278, 0.5436], ["Al", 0.4613, 0.0086, 0.6616], ["Al", 0.1812, 0.4526, 0.8304], ["Al", 0.2741, 0.2256, 0.5463], ["O", 0.4991, 0.5694, 0.6792], ["O", 0.621, 0.1228, 0.4232], ["O", 0.3646, 0.1519, 0.6657]]}, "definitions": "The barrier for holes is the channel's valence edge less the insulator's, and that for electrons is the insulator's conduction edge less the channel's. By our own rule, the glass's valence edge passes over one filled level for every 20 anions, which in oxides usually puts it 0.2 to 0.7 eV under the highest, and with nitrogen can put it further. Its conduction edge passes over up to as many empty levels that are spread over fewer than ten atoms.", "run_times": ["r²SCAN and HSE06 on the channel's crystal in our DFT code (8 atoms): 26 s on 16 vCPUs (Intel Xeon).", "melt, quench and vibrations of the glass with PET-MAD, 6 runs (119 atoms): 934 to 1,156 s each on 4 vCPUs (Intel Xeon).", "r²SCAN relaxation of the glass in our DFT code, 6 runs (119 atoms): 106 to 622 s each on 16 vCPUs (AMD EPYC, Intel Xeon).", "levels of the glass in our DFT code, once with HSE06 and twice with dielectric-dependent PBE0, 6 runs (119 atoms): 239 to 442 s each on 16 vCPUs (AMD EPYC, Intel Xeon).", "melt and quench of the insulator on the channel with PET-MAD, 10 runs (239 atoms): 558 to 2,643 s each on 16 vCPUs (AMD EPYC, Intel Xeon).", "r²SCAN relaxation of the stack in our DFT code, 10 runs (239 atoms): 148 to 268 s each on 16 vCPUs (Intel Xeon)."]}